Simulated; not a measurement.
{"formula": "SnTe", "space_group": "Fm-3m", "property": "an insulator's quasiparticle gap, as photoemission measures it", "method": {"name": "G₀W₀, starting from the crystal as relaxed in r²SCAN", "program": "dft", "settings": {"start": "PBE"}, "in_general": "One step of many-body perturbation theory corrects a starting functional's band edges for screened exchange and correlation. Excitons, phonons and spin–orbit coupling, which usually lower absorption edges, are left out. Started from r²SCAN it averaged 0.1 eV above 24 simple solids' measured gaps, and started from HSE06 0.3, scattering by 0.2. From r²SCAN, shallow filled d levels left gaps too narrow, by 1.4 eV in CuCl and 0.5 in ZnO, probably partly because our basis is incomplete. The DFT code calculates the quasiparticle levels. Our own scripts extrapolate them in plane waves and k-points, interpolate the corrections onto the crystal's denser bands, and for heavy atoms may estimate spin–orbit coupling from its effect in r²SCAN."}, "values": {"band_gap_by_G₀W₀_from_PBE_in_eV": null, "least_direct_gap_by_G₀W₀_from_PBE_in_eV": null, "excess_of_the_least_direct_gap_over_the_band_gap_by_G₀W₀_from_PBE_in_eV": null}, "structure": {"cell": {"a": 6.37}, "sites": [["Sn", "4a", 0, 0, 0], ["Te", "4b", 0.5, 0.5, 0.5]], "relaxed_in": "r²SCAN", "starting_structure": "a measured one from the Crystallography Open Database"}, "notes_on_the_results": {"notes": ["G₀W₀ from PBE: no result, since PBE leaves this crystal with no gap, or one under 0.1 eV, and so would screen it as a metal. It counts as no value, but on 216 k-points and with nothing extrapolated, the start's gap was 0.00 eV, and G₀W₀'s was −0.06."]}, "run_times": {"this_calculation": ["PBE ground state for G₀W₀, with its SCF unconverged (2 atoms, 4×4×4 k-mesh): 4 s on 4 vCPUs (AMD EPYC).", "G₀W₀@PBE quasiparticle energies with their ground state (2 atoms, 6×6×6 k-mesh, 162 bands, 100 eV screening cutoff): 89 s on 4 vCPUs (AMD EPYC).", "Together these used 6.2 vCPU-minutes."]}}